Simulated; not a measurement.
{"formula": "In2S3", "space_group": "I4_1/amd", "property": "point defect", "of": {"defect": "interstitial H"}, "method": {"name": "HSE06 supercell at one k-point, with the atoms held where r²SCAN left them after a search in PBEsol, and corrected for its size", "program": "VASP 6.6.1, with our DFT code for the band gap and the permittivities, and pydefect 0.10.1 for the correction", "known_error": "Hydrogen's levels were 0.09 eV from measured ones on average in eight semiconductors."}, "notes": ["Charges from +1 to −1 were calculated, in a supercell of 80 atoms whose images lie 10.9 Å apart. There, at one mean-value k-point, away from Γ, VASP relaxed 13 defect structures with PBEsol, and then, with r²SCAN, the best at each charge that the defect held. A relaxation stops, often at its first step in the second functional, once it is predicted to gain under 4 meV more in the first or 8 meV in the second, and that gain is counted. One that runs out of steps may have up to 50 meV left. The size correction (after Kumagai and Oba) uses a static permittivity of 12.2 to 12.8 by axis.", "Only its likeliest places were calculated, so a lower one may have been missed. Only the nearest neighbours are listed, so longer bonds may be left out.", "A shallow level's depth isn't the hybrid's own, since the model takes its mass and permittivity from the study in r²SCAN.", "The remaining notes are on the crystal's structure and ground state.", "The gap in r²SCAN is typically 20 to 30% too narrow, by our tests."], "caution": "Some of these results are doubtful; see the notes after them.", "structure": {"origin_choice": 2, "cell": {"a": 7.678, "c": 32.653}, "sites": [["In", "8c", 0, 0, 0], ["In", "8e", 0, 0.25, 0.2045], ["In", "16h", 0, 0.018, 0.6679], ["S", "16h", 0, 0.0066, 0.7493], ["S", "16h", 0, 0.0118, 0.0778], ["S", "16h", 0, 0.0217, 0.4129]], "relaxed_in": "r²SCAN", "starting_structure": "a measured one from the Crystallography Open Database"}, "values": {"host_band_gap_eV": 1.87, "stable_charges": [1, 0], "transition_levels": [{"charges": "+1/0", "above_valence_band_eV": 1.85, "below_conduction_band_eV": 0.02, "kind": "shallow donor"}]}, "ground_state": {"method": "r²SCAN", "program": "our DFT code", "energy_above_hull_meV_per_atom": 0, "magnetic_order": "none"}, "notes_on_the_results": {"notes": ["VASP then ran HSE06 on two of the defect's structures and on the perfect cell, with the atoms held. Those are the states that were stable in r²SCAN or might become so, and the hybrid hasn't tested any other charge. The valence-band top is the perfect cell's highest level, moved by r²SCAN's step from its k-point to the true top, and the gap of 1.9 eV is HSE06's by our DFT code.", "As the Fermi level rises through the gap, the defect's charge goes from +1 to 0. (+1/0) is shallow: no deeper state of its electron was found, and a hydrogen-like model with a calculated band mass of 0.2 free-electron masses binds it by roughly 0.017 eV. No negative state was found to be stable in the gap.", "Counting from the valence-band top, the study from r²SCAN's energies, in the same gap, has (+1/0) shallow, about 0.017 eV from the conduction-band bottom by a hydrogen-like model.", "At a charge of +1, it has 1 S at 1.37 Å.", "In HSE06 some of the charge is in a band at a charge of 0, so that state is left out.", "These further numbers aren't settled. A state at a charge of 0 isn't counted, since some of the charge is in a band. If it is counted, then by HSE06's own states, at +1 and 0, (+1/0) lies 0.46 eV inside the conduction band. The energy of so spread an electron depends on the cell. At its one k-point, the perfect crystal's lowest empty level lies 0.64 eV above the conduction-band bottom, and the electron gains up to 0.07 eV by exchange with itself."]}, "run_times": {"this_property": ["Our DFT code, r²SCAN single point (40 atoms, 9 k-points): 25 s on 4 vCPUs (Intel Xeon Platinum 8259CL).", "Our DFT code, HSE06 single point with band energies (40 atoms, 9 k-points, bands at 1 k-point): 75 s on 32 vCPUs (AMD EPYC).", "Our DFT code, r²SCAN single point with band energies (40 atoms, 25 k-points, bands at 4 k-points): 55 s on 4 vCPUs (Intel Xeon Platinum 8259CL).", "Our DFT code, r²SCAN DFPT Γ-point phonons, permittivity and Born charges with their ground state (40 atoms, 25 k-points, further k-points of its own for the field's response): 10 s on one H100 GPU.", "pydefect, finite-size charge corrections, 17 runs: 2 to 4 s each on 4 vCPUs (AMD EPYC), summing to 51 s.", "Its runs, timed or not, include those on the perfect crystal, and the semilocal search for the defect's structures."]}}